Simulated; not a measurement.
{"formula": "Cs2CuNbSe4", "space_group": "Fddd", "property": "the gap in a hybrid whose share of exact exchange follows the crystal's screening", "method": {"name": "a dielectric-dependent hybrid, starting from the crystal as relaxed in r²SCAN+rVV10", "program": "dft", "run_in": "DD-r²SCANH with spin–orbit coupling", "in_general": "DD-r²SCANH is r²SCAN with a share 1/ε∞ of exact exchange at every range. Elements beyond Ni bring spin–orbit coupling, except beside some lanthanides. Zero-point motion, narrowing wide gaps by up to 1 eV, is omitted. Allowing for both, over 39 solids (Riemelmoser et al., 2026, Nat. Commun. 17, 8323) its mean error was 0.1 eV for gaps under 4.5 eV and 0.4 above. HSE06 rivals it only below 2 eV. The DFT code gives the permittivity and the levels, and our own scripts find the band edges among them.", "caveats": ["This hybrid has no fitted number, but its authors chose r²SCAN as its base by agreement with measured band gaps, and this crystal may have been among those compared."]}, "structure": {"origin_choice": 2, "cell": {"a": 5.773, "b": 14.454, "c": 25.259}, "sites": [["Cs", "16g", 0.125, 0.125, 0.4461], ["Cu", "8a", 0.125, 0.125, 0.125], ["Nb", "8b", 0.125, 0.125, 0.625], ["Se", "32h", 0.1219, 0.2796, 0.9295]], "relaxed_in": "r²SCAN+rVV10", "starting_structure": "a measured one from the Crystallography Open Database"}, "values": {"band_gap_by_DD-r²SCANH_in_eV": 3.18, "excess_of_the_least_direct_gap_over_the_band_gap_by_DD-r²SCANH_in_eV": 0.38, "electronic_permittivity_by_r²SCAN": 4.59}, "notes_on_the_results": {"notes": ["The DFT code calculated the crystal as relaxed in r²SCAN+rVV10, with no atom moved, in the dielectric-dependent hybrid DD-r²SCANH, which here is r²SCAN with 21.8% exact exchange at every range.", "That share is the inverse of the electronic permittivity, which by perturbation theory in r²SCAN is 4.59, the mean of the principal values 3.95, 4.19 and 5.62.", "Band gap in DD-r²SCANH, with spin–orbit coupling: 3.18 eV, indirect, from a point near k = (0.53, 0.01, 0.86) to Γ. The least direct gap is 3.56 eV, at a point near k = (0.47, 0, 0). Without the coupling the band gap is 3.22 eV. The change that the coupling makes was found on a coarser k-mesh. Here k is in the reciprocal axes of the conventional cell."]}, "run_times": {"this_calculation": ["r²SCAN DFPT permittivity and Born charges with their ground state (16 atoms, 45 k-points, further k-points of its own for the field's response): 34 s on 16 vCPUs (AMD EPYC).", "r²SCAN-based global hybrid single point with band energies (16 atoms, 24 k-points, bands at 2 k-points): 66 s on 32 vCPUs (AMD EPYC).", "r²SCAN-based global hybrid single point with band energies (16 atoms, 15 k-points, bands at 6 k-points): 3.0 min on 16 vCPUs (AMD EPYC).", "r²SCAN+SOC single point with band energies (16 atoms, 15 k-points, with a search for the band edges over many further k-points): 15 s on 16 vCPUs (AMD EPYC).", "r²SCAN-based global hybrid+SOC single point with band energies (16 atoms, 15 k-points, bands at 3 k-points): 17 min on 8 vCPUs (AMD EPYC).", "Together these used 3.9 vCPU-hours."]}}